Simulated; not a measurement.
{"formula": "Rb2AgPS4", "space_group": "P-1", "property": "Seebeck coefficient against doping and temperature", "of": {"carriers": "holes"}, "method": {"name": "Boltzmann equation at a constant relaxation time, on r²SCAN's bands with spin–orbit coupling and without rVV10", "program": "The DFT code and BoltzTraP2 26.3.1", "known_error": "In our only tests with gaps over 1 eV in r²SCAN, on three oxides and TiCoSb, whose gaps reach 2.2 eV, it fell short of all 14 measured coefficients, typically by a third. Our checks add no k-points between the lines that a note describes, so a value can occasionally be off by several times what they show, above all where many bands cross near an edge, as in a supercell."}, "notes": ["Each mass is that of one parabolic band with as many holes and the same conductivity or Seebeck coefficient.", "The values without an axis are for grains of all orientations side by side. In so low a symmetry the axes are the conductivity's principal ones, which are found anew at each doping and temperature.", "While one sign of carrier conducts, the coefficient depends on how the relaxation time changes with energy, and not on its length. The second set of values has scattering in proportion to the density of states, which in doped crystals missed measurements by more, nearly always falling short, and sometimes had the wrong sign.", "The highest power factor is sought among the dopings of 10¹⁷ to 10²¹ per cm³ that give the coefficient the carriers' own sign, and leave the Fermi level within 0.5 eV of the gap.", "Doping only moves the Fermi level in the static crystal's bands, which is crude at 10²¹ per cm³. Phonon drag and polarons are left out, and whether the crystal can be so doped or so heated isn't calculated.", "The remaining notes are on the crystal's structure and ground state.", "r²SCAN+rVV10 puts Cu's and Ag's filled d levels too high, so such a compound's gap is typically 0.6 to 1.1 eV too narrow, and can close."], "values": {"net_doping_per_cm3": [1e+18, 1e+19, 1e+20, 1e+21], "seebeck_coefficient_microvolt_per_K": {"300 K": [679, 481, 286, 104], "600 K": [748, 550, 351, 156], "900 K": [780, 582, 384, 185]}, "seebeck_coefficient_with_scattering_by_density_of_states_microvolt_per_K": {"300 K": [582, 385, 198, 65], "600 K": [699, 501, 305, 126], "900 K": [753, 554, 357, 167]}, "seebeck_coefficient_by_axis_microvolt_per_K": {"best conducting": {"300 K": [681, 484, 290, 106], "600 K": [745, 547, 348, 149], "900 K": [774, 576, 377, 178]}, "second": {"300 K": [684, 486, 289, 105], "600 K": [758, 560, 362, 171], "900 K": [794, 596, 397, 200]}, "third": {"300 K": [646, 448, 255, 85], "600 K": [725, 527, 329, 135], "900 K": [762, 563, 365, 168]}}, "conductivity_over_relaxation_time_1e18_per_ohm_m_s": {"300 K": [0.01, 0.1, 1.0, 7.6], "600 K": [0.0064, 0.064, 0.63, 5.4], "900 K": [0.0047, 0.047, 0.47, 4.1]}, "conductivity_over_relaxation_time_by_axis_1e18_per_ohm_m_s": {"best conducting": {"300 K": [0.018, 0.18, 1.7, 14], "600 K": [0.011, 0.11, 1.1, 9.4], "900 K": [0.0081, 0.08, 0.79, 7.0]}, "second": {"300 K": [0.0099, 0.099, 0.96, 7.1], "600 K": [0.0064, 0.064, 0.63, 5.5], "900 K": [0.005, 0.05, 0.49, 4.5]}, "third": {"300 K": [0.0033, 0.033, 0.3, 1.8], "600 K": [0.0016, 0.016, 0.16, 1.2], "900 K": [0.0011, 0.011, 0.11, 0.9]}}, "fermi_level_below_the_valence_band_top_eV": {"300 K": [-0.14, -0.08, -0.01, 0.06], "600 K": [-0.34, -0.22, -0.1, 0.03], "900 K": [-0.57, -0.39, -0.21, -0.02]}, "conductivity_mass_in_electron_masses": {"300 K": [2.7, 2.7, 2.8, 3.7], "600 K": [4.4, 4.4, 4.5, 5.3], "900 K": [6.0, 6.0, 6.1, 6.8]}, "seebeck_mass_in_electron_masses": {"300 K": [4.2, 4.2, 4.2, 3.8], "600 K": [3.6, 3.6, 3.6, 3.2], "900 K": [3.1, 3.1, 3.0, 2.8]}, "highest_power_factor_over_relaxation_time_1e10_W_per_m_K2_s": {"300 K": 11, "600 K": 14, "900 K": 14}, "doping_at_that_power_factor_per_cm3": {"300 K": 4e+20, "600 K": 7e+20, "900 K": 9e+20}, "seebeck_coefficient_at_that_power_factor_microvolt_per_K": {"300 K": 179, "600 K": 191, "900 K": 195}, "gap_of_these_bands_eV": 2.71}, "structure": {"cell": {"a": 6.608, "b": 6.846, "c": 10.895, "alpha": 95.13, "beta": 107.68, "gamma": 111.35}, "sites": [["Rb", "2i", 0.0587, 0.0204, 0.3102], ["Rb", "2i", 0.3487, 0.7309, 0.1023], ["Ag", "2i", 0.2845, 0.5911, 0.4147], ["P", "2i", 0.3668, 0.6441, 0.7338], ["S", "2i", 0.0732, 0.5599, 0.7841], ["S", "2i", 0.3419, 0.3689, 0.6233], ["S", "2i", 0.3439, 0.2305, 0.0989], ["S", "2i", 0.374, 0.8687, 0.62]], "relaxed_in": "r²SCAN+rVV10", "starting_structure": "a calculated one from the Materials Project"}, "ground_state": {"method": "r²SCAN+rVV10", "program": "dft", "energy_above_hull_meV_per_atom": 0, "magnetic_order": "none"}, "notes_on_the_results": {"notes": ["The bands have a gap of 2.71 eV, against a gap of 2.72 eV without spin–orbit coupling.", "Within 0.3 eV of their top, the valence bands have maxima at the zone-boundary point k = (0, 0, 0.5) (one valley), at the zone-boundary point k = (0.5, 0, −0.5) (one valley, 0.02 eV lower), at a point near k = (0.44, −0.12, 0.11) (2 valleys, 0.12 eV lower), at the zone-boundary point k = (0.5, 0, 0) (one valley, 0.19 eV lower) and further off at other points. Here k is in the reciprocal axes of the conventional cell. Valleys with a barrier of under 15 meV between them count as one. Where two bands cross, the interpolation can make the crossing look like a valley.", "The sums count the calculated bands' states within 1.2 eV of the band edges, with BoltzTraP2's limit on the Fermi function's argument (fd._FD_XMAX) set to 60. For the second set, our script finds the mean squared velocity at each energy in bins of 0.005 meV, on up to eight randomly shifted k-meshes.", "BoltzTraP2 interpolated the bands from 681 k-points that symmetry leaves distinct, and misses further points near the edges by about 1 meV. The crystal's lattice planes lie up to 10.1 Å apart, so each k-point near a band edge was put on a line of 12 across the zone, at right angles to those planes. As a check, the sums were repeated with lines of half as many, and with a Fourier series that is smoother from one line to the next, each time with other random shifts. That changes the given tables of Seebeck coefficients and conductivities by 2% or less, with a coefficient's size taken as at least 86 μV/K and at most 500."]}, "run_times": {"this_property": ["r²SCAN single point (16 atoms, 24 k-points): 20 s on 4 vCPUs (AMD EPYC).", "r²SCAN single point (16 atoms, 90 k-points): 12 s on 16 vCPUs (AMD EPYC).", "r²SCAN single point with band energies, 2 runs (16 atoms, 24 k-points): 9 s (bands at 52 k-points) and 20 s (bands at 107 k-points) on 16 vCPUs (AMD EPYC).", "r²SCAN single point with band energies (16 atoms, 24 k-points, bands at 15 k-points): 41 s on 4 vCPUs (AMD EPYC).", "r²SCAN+SOC single point with band energies, 3 runs (16 atoms, 24 k-points): from 53 s (bands at 46 k-points) to 3.0 min (bands at 196 k-points) on 16 vCPUs (Intel Xeon), summing to 5.1 min.", "r²SCAN+SOC single point with band energies, 2 runs (16 atoms, 24 k-points, bands at 183 k-points): 3.5 to 4.4 min each on 16 vCPUs (Intel Xeon).", "BoltzTraP2, band interpolation and Boltzmann transport, 3 runs (16 atoms, 14 bands): from 19 s to 26 s (both of those: 681 irreducible k-points) on 4 vCPUs (AMD EPYC), summing to 68 s.", "BoltzTraP2, band interpolation and search for valleys (16 atoms, 14 bands, 321 irreducible k-points): 2 s on 4 vCPUs (AMD EPYC).", "Together these used 3.8 vCPU-hours."]}}